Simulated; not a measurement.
{"formula": "Rb2CuAs", "space_group": "Cmcm", "property": "refractive index and optical absorption", "method": {"name": "r²SCAN+rVV10 by independent particles, moved to HSE06's gap, without excitons, local fields, phonons or spin–orbit coupling", "program": "dft", "known_error": "In our tests on 54 crystals with direct gaps over 1.2 eV, it missed the refractive index measured below the gap by 3% on average, while Abbe numbers were about a quarter too high, and absorption near the edge was often only half the measured."}, "notes": ["The onsets share the error of HSE06's gap. In our tests on 80 compounds of Cu or Ag, HSE06 missed the measured gap by 0.35 eV on average, and was usually too narrow.", "The remaining notes are on the crystal's structure and ground state.", "The gap in r²SCAN+rVV10 is typically 20 to 30% too narrow, by our tests."], "caution": "Some of these results are doubtful; see the notes after them.", "structure": {"cell": {"a": 10.462, "b": 7.623, "c": 6.056}, "sites": [["Rb", "8g", 0.1676, 0.3508, 0.25], ["Cu", "4a", 0, 0, 0], ["As", "4c", 0, 0.7693, 0.25]], "relaxed_in": "r²SCAN+rVV10", "starting_structure": "a calculated one, made by putting other elements into a structure from the Materials Project or the Crystallography Open Database and relaxing it with the learned potential PET-OMat"}, "values": {"refractive_index_at_long_wavelengths": 2.46, "electronic_permittivity": 6.07, "refractive_index_at_589_nm": 2.93, "refractive_index_at_589_nm_by_polarisation": {"along a": 2.56, "along b": 3.04, "along c": 3.16}, "birefringence_at_long_wavelengths": 0.322, "birefringence_at_589_nm": 0.606, "abbe_number": null, "onset_of_direct_absorption_at_1_per_μm_eV": 2.3, "onset_above_band_gap_eV": 0.5, "onset_of_direct_absorption_at_10_per_μm_eV": 2.56, "direct_absorption_at_589_nm_per_μm": 0.61, "efficiency_of_an_ideal_solar_cell_0.5_μm_thick_by_direct_absorption_percent": 17.9}, "ground_state": {"method": "r²SCAN+rVV10", "program": "dft", "energy_above_hull_meV_per_atom": 0, "magnetic_order": "none"}, "notes_on_the_results": {"notes": ["Every transition is moved up by 0.43 eV, which makes the least direct gap 1.80 eV, as in HSE06. That is also its band gap.", "The transition across r²SCAN+rVV10's least direct gap, at Γ, is weak: its Kane energy 2|p|²/m is 0.32 eV, as a mean over polarisations (0.96 along a, 0.00 along b and 0.00 along c). That is summed over the 2 transitions within about 0.03 eV of the lowest. The first transition at that point whose mean Kane energy is 1 eV or more lies 0.51 eV higher.", "Direct absorption that is under 1 per μm, but can still matter in a thick piece, begins at the least direct gap of 1.80 eV.", "Some polarisation reaches 1 per μm at 1.84 eV, and at 2.32 eV all of them do, a spread of 0.48 eV. By axis, it is first reached at 1.84 eV along a, 2.32 eV along b and 2.31 eV along c.", "Up to 9 eV, the mean ε₂, smoothed by 0.1 eV, has peaks of 7.6 at 2.8 eV, 9.8 at 3.7 eV and 5.3 at 5.8 eV.", "Light of 589 nm lies above the direct gap, so the index there is the real part of a complex one, which we haven't tested and which can change fast with the wavelength. The mean index rises by 0.8760 from 656 to 486 nm, for an Abbe number of 2.2, which doesn't count, since the crystal absorbs at or near those wavelengths.", "Sunlight (AM1.5G) offers 19.7 mA/cm² above the band gap of 1.80 eV, of which a film 500 nm thick on a mirror, with no reflection at its front, absorbs 13.1. With only the radiative loss of a perfect absorber with that gap, a film's efficiency would be 17.9%."]}, "run_times": {"this_property": ["HSE06 single point with band energies (8 atoms, 105 k-points, bands at 6 k-points): 30 s on 16 vCPUs (Intel Xeon).", "r²SCAN+rVV10 single point with independent-particle optics (8 atoms, 72 k-points, 36-point k-mesh for the optics, 95 bands, k·p interpolation between the k-points): 52 s on 4 vCPUs (Intel Xeon).", "r²SCAN+rVV10 single point with independent-particle optics (8 atoms, 72 k-points, 1 k-point for the optics, 14 empty bands): 28 s on 4 vCPUs (Intel Xeon).", "Together these used 13 vCPU-minutes."]}}